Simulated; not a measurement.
{"formula": "CsTlCaF6", "space_group": "Imma", "property": "relaxed structure and formation energy", "method": {"name": "r²SCAN", "program": "our DFT code", "known_error": "On oxides and halides in our tests, it missed measured formation enthalpies by 0.07 eV per atom and volumes by 1% on average. Its competing phases and elements may have used any of our builds. Put on one zero, their energies agreed within 0.13 meV per atom in nine of ten, but about one magnetic run in fifty ended in another state."}, "notes": ["The values with spin–orbit coupling rest on a further run, with no atom moved. All the others leave it out. In our tests on six compounds, our DFT code and VASP differed by 0.01 eV per atom on average in the coupling's effect on the formation energy.", "The hull is built from a list of measured and predicted phases of these elements, in the same method. Most of those were relaxed by a learned potential and then loosely by DFT, which in a few left the potential's cell as it was.", "Without spin–orbit coupling, which lowers free atoms of Tl, Pb, Bi and Po, the cohesive energy is too high.", "A label such as F1 counts that element's sites, in the structure's order.", "The formation energy is relative to bcc Cs, hcp Tl, fcc Ca and F₂ molecules.", "Our list of phases has no other structure of this formula, so none was compared.", "The gap of a halide in r²SCAN is typically 25 to 35% too narrow, by our tests."], "structure": {"cell": {"a": 7.996, "b": 8.188, "c": 11.601}, "sites": [["Cs", "4e", 0, 0.25, 0.581], ["Tl", "4a", 0, 0, 0], ["Ca", "4c", 0.25, 0.25, 0.25], ["F", "4e", 0, 0.25, 0.3265], ["F", "4e", 0, 0.25, 0.9283], ["F", "16j", 0.1988, 0.0538, 0.118]], "relaxed_in": "r²SCAN", "before_relaxation": {"source": "a calculated one from the Alexandria database", "space_group": "Imma", "cell": {"a": 8.103, "b": 8.337, "c": 11.654}, "sites": [["Cs", "4e", 0, 0.25, 0.5882], ["Tl", "4a", 0, 0, 0], ["Ca", "4c", 0.25, 0.25, 0.25], ["F", "4e", 0, 0.25, 0.328], ["F", "4e", 0, 0.25, 0.928], ["F", "16j", 0.1979, 0.0515, 0.12]]}}, "values": {"formation_energy_eV_per_atom": -2.958, "energy_above_hull_meV_per_atom": 62, "cohesive_energy_eV_per_atom": 4.08, "band_gap_eV": 4.01, "gap_is_direct": false, "least_direct_gap_eV": 4.12, "density_g_per_cm3": 4.3, "volume_Å3_per_atom": 21.1, "magnetic_order": "none", "formation_energy_with_spin_orbit_eV_per_atom": -2.944, "band_gap_with_spin_orbit_eV": 4.01, "least_direct_gap_with_spin_orbit_eV": 4.11, "dimensions_of_bonding": 3, "is_polar": false, "nearest_neighbours_Å": {"Tl–F": 2.14, "Ca–F": 2.19, "Cs–F": 2.95}, "neighbours": {"Cs": "9 F (1 at 2.95, 4 at 3.49 and 4 at 3.70 Å) [3 more F at 4.00 to 4.03 Å]", "Tl": "6 F (4 at 2.14 and 2 at 2.21 Å) [TlF₆ octahedron, angles 84 to 96°]", "Ca": "6 F (2 at 2.19 and 4 at 2.26 Å) [CaF₆ octahedron, angles 84 to 96°]", "F1": "2 Ca at 2.19 Å (132° apart) and 1 Cs at 2.95 Å", "F2": "2 Tl at 2.21 Å (136° apart)", "F3": "1 Tl at 2.14 Å, 1 Ca at 2.26 Å and 2 Cs at 3.49 and 3.70 Å"}, "shortest_distances_of_other_pairs_Å": {"Ca–Ca": 4.0}, "lowest_mixture_of_other_formulas": [{"formula": "CsTlF4", "space_group": "Pbcm", "share_of_atoms": 0.667, "formation_energy_eV_per_atom": -2.408, "structure_is_from": "the Materials Project"}, {"formula": "CaF2", "space_group": "Fm-3m", "share_of_atoms": 0.333, "formation_energy_eV_per_atom": -4.245, "structure_is_from": "the Materials Project"}], "energy_above_that_mixture_meV_per_atom": 62}, "notes_on_the_results": {"notes": ["DFT reaches this structure both by itself and after a learned potential has taken the relaxation's first steps. No distortion of lower symmetry was looked for, except any that an order of spins or orbitals brings, so the crystal may be unstable against one.", "Through its 6 F, Tl shares corners with 2 Tl (Tl–F–Tl 136°) and 4 Ca. Through its 6 F, Ca shares corners with 4 Tl and 2 Ca (Ca–F–Ca 132°). That count leaves out Cs.", "No moments survive from a start with parallel spins.", "The band gap is indirect, from the zone-boundary point k = (0, 0, 1) to Γ. The least direct gap lies at Γ. Here k is in the reciprocal axes of the conventional cell."]}, "run_times": {"relaxation_and_ground_state": ["The learned potential PET-MAD, first guess at the structure, which DFT may not use (18 atoms): 19 s on 4 vCPUs (AMD EPYC).", "Our DFT code, r²SCAN single point, 4 runs (18 atoms): from 15 s (16 k-points) to 38 s (5×5×5 k-mesh) on 4 vCPUs (Intel Xeon), summing to 1.9 min.", "Our DFT code, r²SCAN relaxation, 2 runs (18 atoms): 23 s (16 k-points, 4 steps) and 37 s (3×3×3 k-mesh, 8 steps) on 4 vCPUs (Intel Xeon).", "Our DFT code, r²SCAN single point with band energies (18 atoms, 3×3×3 k-mesh, bands at 54 k-points): 25 s on 16 vCPUs (Intel Xeon).", "Our DFT code, r²SCAN single point with band energies (18 atoms, 3×3×3 k-mesh, bands at 23 k-points): 27 s on 4 vCPUs (Intel Xeon).", "Our DFT code, r²SCAN+SOC single point with band energies (18 atoms, 16 k-points, bands at 11 k-points): 24 s on 16 vCPUs (Intel Xeon).", "Together these used 28 vCPU-minutes."]}}